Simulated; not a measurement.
{"formula": "CoPd2Se4", "space_group": "C2/m", "property": "Bader charges", "method": {"name": "r²SCAN, with Bader's analysis of the density", "program": "our DFT code", "known_error": "In our tests on over 100 crystals, our DFT code's and VASP's mean charges of an element differed by 0.01 e in the median, and by about 0.3 e at most, in perchlorates, where our DFT code's match a calculation with all the electrons."}, "notes": ["Sites are numbered by element in the order of the structure's list, and are given only where an element's atoms differ by 0.05 e or more.", "A Bader charge is not an oxidation state: in a salt it's usually smaller, and in an alloy it also counts how the atoms share the space.", "Our own script averages the atoms' charges, and gives any maximum of the density on a bond between two like atoms of a non-metal or metalloid to those atoms.", "Electrons between the atoms, as in an electride, count as an atom's unless the density has a maximum there.", "The remaining notes are on the crystal's structure and ground state.", "Without a U, r²SCAN can turn an insulating sulfide or selenide with moments into a metal, as r²SCAN did GaV₄S₈ in our tests, though most such metals had no gap in HSE06 either.", "r²SCAN can give a metal moments that are too large, or that the real one lacks, and can choose the wrong order."], "caution": "The crystal's structure or ground state is in some doubt; see the notes after the results.", "structure": {"cell": {"a": 12.438, "b": 3.735, "c": 6.346, "beta": 119.51}, "sites": [["Co", "2a", 0, 0, 0], ["Pd", "4i", 0.2652, 0, 0.2904], ["Se", "4i", 0.107, 0, 0.4345], ["Se", "4i", 0.3738, 0, 0.0283]], "relaxed_in": "r²SCAN", "starting_structure": "a calculated one from the Alexandria database"}, "values": {"mean_charges_e": {"Co": 0.58, "Pd": 0.26, "Se": -0.28}, "charges_of_unlike_sites_e": {"Se1": -0.2, "Se2": -0.36}, "mean_basin_volumes_Å3": {"Co": 10.7, "Pd": 16.0, "Se": 21.4}}, "ground_state": {"method": "r²SCAN", "program": "our DFT code", "energy_above_hull_meV_per_atom": 95, "magnetic_order": "ferromagnetic", "kind_of_order_is_decided_in_this_method": false}, "notes_on_the_results": {"notes": ["The remaining notes are on the crystal's structure and ground state.", "The magnetic order is undecided, since the lowest states are too close to rank with confidence."]}, "run_times": {"this_property": ["Our DFT code, r²SCAN single point with Bader charges (7 atoms, 768 k-points, spin-polarised): 1.9 min on 16 vCPUs (Intel Xeon)."]}}